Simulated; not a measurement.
{"formula": "In6Se7", "space_group": "P2_1/m", "property": "point defect", "of": {"defect": "S on Se's site", "site": ["Se", "2e", 0.1637, 0.25, 0.4938]}, "method": {"name": "r²SCAN+rVV10 supercell at one k-point, searched from several starting structures in PBEsol, corrected for its size, and set against HSE06's band edges", "program": "VASP 6.6.1, with our DFT code for the band edges and the permittivity, and pydefect 0.10.1 for the correction", "known_error": "This sort of defect wasn't checked systematically, but donors' levels deeper than 0.1 eV were 0.4 eV from measured ones on average, and anion vacancies' 0.6 eV; formation energies were 0.5 eV off for Schottky and Frenkel pairs, nearly all in halides, and a like calculation of neutral oxygen vacancies was 0.8 eV off; those tests had no host whose gap r²SCAN closes."}, "notes": ["An electron that might trap itself beside it wasn't sought. Only the nearest neighbours are listed, so longer bonds may be left out."], "caution": "Some of these results are doubtful; see the notes after them.", "values": {"host_band_gap_eV": 0.31, "stable_charges": [0], "transition_levels": [], "formation_energy_with_fermi_level_at_valence_band_top_eV": {"0": 0.08}, "formation_energy_with_fermi_level_in_mid_gap_eV": 0.08, "growth_for_these_energies": {"favours_the_defect": "most", "chemical_potentials_from_elements_at_0_K_eV": {"S": -0.92, "Se": -0.75}, "in_equilibrium_with": ["the phases into which the crystal would decompose, in its place", "solid InSe from the Materials Project", "solid In₂S₃ from the Materials Project"]}}, "structure": {"cell": {"a": 9.465, "b": 4.065, "c": 17.705, "beta": 100.79}, "sites": [["In", "2e", 0.0172, 0.25, 0.1048], ["In", "2e", 0.0679, 0.25, 0.6253], ["In", "2e", 0.328, 0.25, 0.967], ["In", "2e", 0.4709, 0.25, 0.7725], ["In", "2e", 0.6471, 0.25, 0.4529], ["In", "2e", 0.8187, 0.25, 0.6873], ["Se", "2e", 0.1218, 0.25, 0.8412], ["Se", "2e", 0.1637, 0.25, 0.4938], ["Se", "2e", 0.2429, 0.25, 0.2262], ["Se", "2e", 0.5307, 0.25, 0.0933], ["Se", "2e", 0.5559, 0.25, 0.5926], ["Se", "2e", 0.7539, 0.25, 0.3192], ["Se", "2e", 0.8303, 0.25, 0.9674]], "relaxed_in": "r²SCAN+rVV10", "starting_structure": "a calculated one from the Materials Project"}, "ground_state": {"method": "r²SCAN+rVV10", "program": "our DFT code", "energy_above_hull_meV_per_atom": 16, "magnetic_order": "none"}, "notes_on_the_results": {"notes": ["Charges from +2 to −2 were calculated, in a supercell of 78 atoms whose images lie 9.5 Å apart. There, at one mean-value k-point, away from Γ, VASP relaxed 16 defect structures with PBEsol, and then, with r²SCAN+rVV10, the best at each charge that the defect held. A relaxation stops, often at its first step in the second functional, once it is predicted to gain under 4 meV more in the first or 8 meV in the second, and that gain is counted. One that runs out of steps may have up to 50 meV left. The size correction (after Kumagai and Oba) uses a static permittivity of 24 to 55 by axis, from our DFT code's perturbation theory with r²SCAN. That functional gives this crystal a direct gap of only 0.06 eV, so the permittivity is a rough one, from a coarse k-mesh that avoids the points of high symmetry. Of three sites it is on the one that is lowest at a charge of 0, by 0.00 and 0.07 eV in PBEsol. Its other charges were started only there, and on another site its levels may differ. Of the seven sites that Se has, only three were calculated.", "Aligned by the mean electrostatic potential, HSE06's valence-band top lies 0.14 eV below r²SCAN+rVV10's, and its conduction-band bottom 0.14 eV above r²SCAN+rVV10's, whose gap is 0.03 eV with the supercell's settings. Since its bands meet or nearly do, r²SCAN+rVV10's edges needn't be the same states as HSE06's, so whatever rests on them is rough. Unless it is said below, a deep level stays put while those edges move, so its depth changes by that edge's shift.", "The defect is neutral at every Fermi level, with no level in the gap.", "At a charge of 0, it has 3 In at 2.55 to 2.66 Å, where Se had 3 In at 2.65 to 2.76 Å.", "These energies put the crystal 16 meV per atom above its competing phases of other formulas, which is within the functional's error, so it is taken as level with them, which narrows the chemical potentials' range or fixes them.", "With the Fermi level at the valence-band top, the formation energy is 1.83 eV at a charge of +2. By these runs that charge is never stable, and in a larger cell the defect may not keep it.", "The remaining notes are on the crystal's structure and ground state.", "The ground state's bands, in r²SCAN+rVV10, touch or overlap only slightly, and that functional can close a real gap."]}, "run_times": {"this_property": ["Our DFT code, r²SCAN single point (26 atoms, 16 k-points): 12 s on 4 vCPUs (AMD EPYC 9R05).", "Our DFT code, r²SCAN single point (26 atoms, 60 k-points): 17 s on 16 vCPUs (AMD EPYC).", "Our DFT code, r²SCAN single point with band energies, 4 runs (26 atoms): from 14 s (36 k-points, bands at 22 k-points) to 46 s (36 k-points, bands at 113 k-points) on 16 vCPUs (AMD EPYC), summing to 98 s.", "Our DFT code, HSE06 single point with band energies, 2 runs (26 atoms, 18 k-points): 5.1 min (bands at 5 k-points) and 6.7 min (bands at 2 k-points) on 32 vCPUs (AMD EPYC).", "Our DFT code, r²SCAN DFPT permittivity and Born charges with their ground state (26 atoms, 18 k-points): 13 min on 16 vCPUs (AMD EPYC).", "Our DFT code, r²SCAN DFPT Γ-point phonons with their ground state (26 atoms, 18 k-points): 97 min on 16 vCPUs (AMD EPYC).", "pydefect, finite-size charge corrections, 14 runs: 2 to 3 s each on 4 vCPUs (AMD EPYC), summing to 29 s.", "Its runs, timed or not, include those on the perfect crystal, and any on an element, but not those behind its hull of competing phases."]}}